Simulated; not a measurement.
{"formula": "LiAgNp2O2Te2", "space_group": "P-4m2", "property": "electric field gradients and quadrupole couplings", "method": {"name": "r²SCAN", "program": "dft", "known_error": "In our tests on 74 crystals, none a known magnet or with a U, 83 quadrupole couplings lay typically 10% from the measured ones, but small ones can be far off, and in four salts with nearly degenerate d orbitals Fe's Mössbauer splittings were mostly 1.6 to 3 times too large."}, "notes": ["The gradients are for atoms at rest. Vzz is the tensor's principal value of largest size. A coupling is the size of eQVzz/h, for the isotope's tabulated quadrupole moment Q (Stone, IAEA, INDC(NDS)-0833, 2021). A site's number counts its element's sites in the structure's order.", "Spin–orbit coupling is left out, which can move the gradients at and beside Np and Te. In our tests it moved some heavy elements' by next to nothing, and Bi's in Bi₂Se₃ by over half.", "The remaining notes are on the crystal's structure and ground state.", "A partly filled 5f shell has several states in r²SCAN, and a calculation can end in one that is up to 0.1 eV per atom above the lowest, with another gap and another ranking of the magnetic orders.", "The ground state's moments on neptunium are the spins alone, without the orbital moments that spin–orbit coupling brings. The real moments on neptunium, and their order, may be quite different, or they may vanish.", "r²SCAN puts the filled 5f levels of neptunium too high and the empty ones too low, so the real gap may be much wider than r²SCAN's.", "With spin–orbit coupling a gap in r²SCAN is usually too narrow, so it needn't be nearer the real one than the gap without.", "r²SCAN can choose the wrong magnetic order, or give one to a crystal that really has none."], "caution": "The crystal's structure or ground state is in some doubt; see the notes after the results.", "values": {"sites": {"Li": {"Vzz_1e21_V_per_m2": -0.032, "asymmetry": 0.29, "Vzz_axis": "along c", "isotope": "7Li", "quadrupole_coupling_size_MHz": 0.031, "highest_NQR_line_MHz": 0.016}, "Ag": {"Vzz_1e21_V_per_m2": -3.46, "asymmetry": 0.14}, "Np": {"Vzz_1e21_V_per_m2": null}, "O1": {"Vzz_1e21_V_per_m2": 0.33, "asymmetry": 0.48, "isotope": "17O", "quadrupole_coupling_size_MHz": 0.204, "highest_NQR_line_MHz": 0.059}, "O2": {"Vzz_1e21_V_per_m2": 0.32, "asymmetry": 0.03, "isotope": "17O", "quadrupole_coupling_size_MHz": 0.198, "highest_NQR_line_MHz": 0.059}, "Te": {"Vzz_1e21_V_per_m2": -13.1, "asymmetry": 0.63}}}, "structure": {"cell": {"a": 4.138, "c": 9.802}, "sites": [["Li", "1a", 0, 0, 0], ["Ag", "1b", 0.5, 0.5, 0], ["Np", "2g", 0, 0.5, 0.3803], ["O", "1c", 0.5, 0.5, 0.5], ["O", "1d", 0, 0, 0.5], ["Te", "2g", 0, 0.5, 0.8046]], "relaxed_in": "r²SCAN", "starting_structure": "a calculated one from the Open Quantum Materials Database"}, "ground_state": {"method": "r²SCAN", "program": "dft", "energy_above_hull_meV_per_atom": 13, "magnetic_order": "antiferromagnetic"}, "notes_on_the_results": {"notes": ["In 10²¹ V/m², Vzz comes out as +30.9 (asymmetry 0.08) at Np. That isn't given as a value, since the f shell may be partly filled, and this calculation can't be relied on for which of its orbitals are filled.", "The gradients are those of the magnetic state, whose order, uneven filling of the orbitals or slight distortion can give a site a gradient or an asymmetry that the structure's symmetry forbids. Where it makes a site's atoms differ, the largest is given. Vzz runs from −0.22 to +0.33 at O1 and from +0.05 to +0.32 at O2. An NQR line leaves out the hyperfine field of that order, which would split it.", "The remaining notes are on the crystal's structure and ground state.", "The ground state's band edges weren't searched for again with spin–orbit coupling, so its gap with that may be too wide."]}, "run_times": {"this_property": ["r²SCAN single point with electric field gradients (32 atoms, 64 k-points, spin-polarised): 6.6 min on 16 vCPUs (Intel Xeon)."]}}